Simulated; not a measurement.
{"formula": "Sr2RhNbO6", "space_group": "R-3", "property": "relaxed structure and formation energy", "method": {"name": "r²SCAN", "program": "dft", "known_error": "On oxides and halides in our tests, it missed measured formation enthalpies by 0.07 eV per atom and volumes by 1% on average. Its competing phases and elements may have used any of our builds. Put on one zero, their energies agreed within 0.13 meV per atom in nine of ten, but about one magnetic run in fifty ended in another state."}, "notes": ["A learned potential took the relaxation's first steps, and DFT finished it. No distortion of lower symmetry was looked for, except any that an order of spins or orbitals brings, so the crystal may be unstable against one.", "The hull is built from a list of measured and predicted phases of these elements, in the same method. Most of those were relaxed by a learned potential and then loosely by DFT, which in a few left the potential's cell as it was.", "In our tests the cohesive energies of 22 transition metals missed by 0.4 eV per atom on average, and a compound carries its elements' errors in proportion.", "The formation energy is relative to fcc Sr (ferromagnetic in r²SCAN, unlike the real metal; the moments lower that metal by about 8 meV per Sr atom), fcc Rh, bcc Nb and O₂ molecules.", "In our tests on compounds of Rh, Ir, Pd, Pt or Au with oxygen or a halogen, the gap in r²SCAN was typically 30 to 50% narrower than HSE06's, which may itself be too wide."], "structure": {"cell": {"a": 5.635, "c": 13.639}, "sites": [["Sr", "6c", 0, 0, 0.2492], ["Rh", "3a", 0, 0, 0], ["Nb", "3b", 0, 0, 0.5], ["O", "18f", 0.0047, 0.4592, 0.2493]], "relaxed_in": "r²SCAN", "before_relaxation": {"source": "a calculated one, made by putting other elements into a structure from the Materials Project or the Crystallography Open Database and relaxing it with the learned potential PET-OMat", "space_group": "R-3", "cell": {"a": 5.697, "c": 13.778}, "sites": [["Sr", "6c", 0, 0, 0.2492], ["Rh", "3a", 0, 0, 0], ["Nb", "3b", 0, 0, 0.5], ["O", "18f", 0.0031, 0.452, 0.2498]]}}, "values": {"formation_energy_eV_per_atom": -2.683, "energy_above_hull_meV_per_atom": 0, "cohesive_energy_eV_per_atom": 5.93, "band_gap_eV": 1.48, "gap_is_direct": false, "least_direct_gap_eV": 1.51, "density_g_per_cm3": 6.2, "volume_Å3_per_atom": 12.5, "magnetic_order": "none", "dimensions_of_bonding": 3, "is_polar": false, "nearest_neighbours_Å": {"Nb–O": 1.98, "Rh–O": 2.02, "Sr–O": 2.57}, "neighbours": {"Sr": "12 O at 2.57 to 3.06 Å [SrO₁₂ cuboctahedron]", "Rh": "6 O at 2.02 Å [RhO₆ octahedron]", "Nb": "6 O at 1.98 Å [NbO₆ octahedron]", "O": "1 Nb at 1.98 Å, 1 Rh at 2.02 Å (Nb–O–Rh 166°) and 4 Sr at 2.57 to 3.06 Å"}, "shortest_distances_of_other_pairs_Å": {"Sr–Rh": 3.4, "Sr–Nb": 3.42, "Sr–Sr": 3.96, "Rh–Nb": 3.97}, "lowest_mixture_of_other_formulas": [{"formula": "Sr5Nb4O15", "space_group": "P-3c1", "share_of_atoms": 0.533, "formation_energy_eV_per_atom": -3.215, "structure_is_from": "the Materials Project"}, {"formula": "SrRh2O4", "space_group": "Pnma", "share_of_atoms": 0.311, "formation_energy_eV_per_atom": -1.602, "structure_is_by_analogy": true}, {"formula": "Sr4RhNbO8", "space_group": "Cmmm", "share_of_atoms": 0.156, "formation_energy_eV_per_atom": -2.795, "structure_is_by_analogy": true}], "energy_above_that_mixture_meV_per_atom": -35}, "notes_on_the_results": {"notes": ["Through its 12 O, Sr shares faces with 6 Sr, 4 Rh and 4 Nb, and corners with 12 Sr. Through its 6 O, Rh shares faces with 8 Sr, and corners with 6 Nb. Through its 6 O, Nb shares faces with 8 Sr, and corners with 6 Rh.", "Another structure of this formula, one from our own calculations in space group P2_1/c, is level with the crystal, and has nearly the same volume.", "No moments survive from a start with parallel spins.", "The band gap is indirect, from the zone-boundary point k = (0, 0.5, 1) to a point near k = (0, 0.22, 0.44). The least direct gap lies at the zone-boundary point k = (0, 0.5, 1). Here k is in the reciprocal axes of the conventional cell."]}, "run_times": {"relaxation_and_ground_state": ["The learned potential PET-MAD, first guess at the structure, which DFT may not use (10 atoms): 13 s on 4 vCPUs (AMD EPYC).", "r²SCAN single point, 2 runs (10 atoms): 6 s (7×7×7 k-mesh) and 8 s (4×4×4 k-mesh, spin-polarised) on 4 vCPUs (AMD EPYC).", "r²SCAN relaxation (10 atoms, 4×4×4 k-mesh, 5 steps): 24 s on 4 vCPUs (Intel Xeon).", "r²SCAN single point with band energies, 2 runs (10 atoms, 4×4×4 k-mesh): 4 s (bands at 28 k-points) and 10 s (bands at 90 k-points) on 4 vCPUs (AMD EPYC).", "Together these used 4.3 vCPU-minutes."]}}